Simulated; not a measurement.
{"formula": "AgInP2O7", "space_group": "P2_1/c", "property": "refractive index and optical absorption", "method": {"name": "r²SCAN by independent particles, moved to HSE06's gap, without excitons, local fields, phonons or spin–orbit coupling", "program": "dft", "known_error": "In our tests on 54 crystals with direct gaps over 1.2 eV, it missed the refractive index measured below the gap by 3% on average, while Abbe numbers were about a quarter too high, and absorption near the edge was often only half the measured."}, "notes": ["The remaining notes are on the crystal's structure and ground state.", "r²SCAN puts Cu's and Ag's filled d levels too high, so such a compound's gap is typically 0.8 to 1.5 eV too narrow, and can close."], "caution": "Some of these results are doubtful; see the notes after them.", "structure": {"cell": {"a": 7.504, "b": 8.302, "c": 9.859, "beta": 111.93}, "sites": [["Ag", "4e", 0.2021, 0.0293, 0.1895], ["In", "4e", 0.2453, 0.0041, 0.7461], ["P", "4e", 0.1769, 0.7114, 0.9484], ["P", "4e", 0.4216, 0.2476, 0.0376], ["O", "4e", 0.0439, 0.5889, 0.8465], ["O", "4e", 0.1347, 0.6145, 0.3939], ["O", "4e", 0.1941, 0.7032, 0.1065], ["O", "4e", 0.3251, 0.2156, 0.8751], ["O", "4e", 0.309, 0.1334, 0.5877], ["O", "4e", 0.3785, 0.6627, 0.9368], ["O", "4e", 0.471, 0.0936, 0.1305]], "relaxed_in": "r²SCAN", "starting_structure": "a measured one from the Crystallography Open Database"}, "values": {"refractive_index_at_long_wavelengths": 1.68, "electronic_permittivity": 2.83, "refractive_index_at_589_nm": 1.7, "refractive_index_at_589_nm_by_polarisation": {"nearly perpendicular to the bc plane": 1.69, "along b": 1.7, "at 3° from c": 1.7}, "birefringence_at_long_wavelengths": 0.017, "birefringence_at_589_nm": 0.018, "abbe_number": 64, "onset_of_direct_absorption_at_1_per_μm_eV": 5.57, "onset_above_band_gap_eV": 1.08, "onset_of_direct_absorption_at_10_per_μm_eV": 7.23, "direct_absorption_at_589_nm_per_μm": 0, "efficiency_of_an_ideal_solar_cell_0.5_μm_thick_by_direct_absorption_percent": 0.0}, "ground_state": {"method": "r²SCAN", "program": "dft", "energy_above_hull_meV_per_atom": 0, "magnetic_order": "none"}, "notes_on_the_results": {"notes": ["Every transition is moved up by 1.36 eV, which makes the least direct gap 4.49 eV, as in HSE06. That is also its band gap.", "The transition across r²SCAN's least direct gap, at Γ, is forbidden or nearly so: its Kane energy 2|p|²/m is under 0.01 eV. The first transition at that point whose mean Kane energy is 1 eV or more lies 2.27 eV higher.", "Direct absorption that is under 1 per μm, but can still matter in a thick piece, begins at the least direct gap of 4.49 eV.", "Some polarisation reaches 1 per μm at 5.32 eV, and at 5.79 eV all of them do, a spread of 0.46 eV. The first polarisation lies at 32° from a and the last at 9° from c, 89° apart.", "Up to 11 eV, the mean ε₂, smoothed, has a peak of 2.2 at 10.1 eV.", "Spin–orbit coupling, which is left out, narrows the band gap by 0.06 eV, and may move the onsets by as much.", "The onsets share the error of HSE06's gap. In our tests on crystals other than halides to which it gave 4 to 6 eV, HSE06 missed 14 measured band gaps by 0.4 eV on average, nearly always too narrow, and 28 edges of absorption by as much, either way."]}, "run_times": {"this_property": ["HSE06 single point with band energies (44 atoms, 12 k-points, bands at 6 k-points): 61 s on 16 vCPUs (AMD EPYC).", "r²SCAN single point with independent-particle optics, 2 runs (44 atoms, 30 k-points): 19 s (1 k-point for the optics, 67 empty bands) and 11 min (125 empty bands) on 16 vCPUs (AMD EPYC).", "Together these used 3.4 vCPU-hours."]}}